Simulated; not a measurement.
{"formula": "Ca6SnO8", "space_group": "Fm-3m", "property": "point defect", "of": {"defect": "Sn on Ca's site"}, "method": {"name": "r²SCAN supercell at one k-point, searched from several starting structures in PBEsol, corrected for its size, and set against HSE06's band edges", "program": "VASP 6.6.1, with our DFT code for the band edges and the permittivity, and pydefect 0.10.1 for the correction", "known_error": "This sort of defect wasn't checked systematically, but donors' levels deeper than 0.1 eV were 0.4 eV from measured ones on average, and anion vacancies' 0.6 eV; formation energies were 0.5 eV off for Schottky and Frenkel pairs, nearly all in halides, and a like calculation of neutral oxygen vacancies was 0.8 eV off."}, "notes": ["Charges from +2 to 0 were calculated, in a supercell of 60 atoms whose images lie 9.5 Å apart. There, at one mean-value k-point, away from Γ, VASP relaxed eleven defect structures with PBEsol, and then, with r²SCAN, the best at each charge that the defect held. A relaxation stops, often at its first step in the second functional, once it is predicted to gain under 4 meV more in the first or 8 meV in the second, and that gain is counted. One that runs out of steps may have up to 50 meV left. The size correction (after Kumagai and Oba) uses a static permittivity of 11.1.", "The remaining notes are on the crystal's structure and ground state.", "The gap in r²SCAN is typically 20 to 30% too narrow, by our tests."], "caution": "Some of these results are doubtful; see the notes after them.", "values": {"host_band_gap_eV": 4.9, "stable_charges": [2, 0], "further_charges_may_be_stable": true, "transition_levels": [{"charges": "+2/0", "above_valence_band_eV": 3.26, "below_conduction_band_eV": 1.65}], "formation_energy_with_fermi_level_at_valence_band_top_eV": {"+2": -4.74, "+1": -1.26, "0": 1.77}, "formation_energy_with_fermi_level_in_mid_gap_eV": 0.16, "growth_for_these_energies": {"favours_the_defect": "most", "chemical_potentials_from_elements_at_0_K_eV": {"Sn": 0.0, "Ca": -3.31}, "in_equilibrium_with": ["the phases into which the crystal would decompose, in its place", "elemental Sn", "solid CaO from the Materials Project", "solid Ca₂SnO₄ from the Materials Project"]}, "opposite_growth": {"chemical_potentials_from_elements_at_0_K_eV": {"Sn": -4.05, "Ca": -5.34}, "in_equilibrium_with": ["the phases into which the crystal would decompose, in its place", "O₂ gas at 1000 K and 1 bar", "solid CaO from the Materials Project", "solid Ca₂SnO₄ from the Materials Project"], "adds_to_formation_energy_eV": 2.02}, "capture_of_a_carrier": {"charge_before": 0, "captures": "hole", "zero_phonon_line_eV": 3.03, "relaxation_energy_eV": 1.13, "mean_phonon_energy_meV": 53, "huang_rhys_factor": 21.1, "classical_barrier_to_nonradiative_capture_eV": 0.8, "emission_peak_if_radiative_eV": 1.9, "emission_width_at_300_K_eV": 0.66}}, "structure": {"cell": {"a": 9.521}, "sites": [["Ca", "24d", 0, 0.25, 0.25], ["Sn", "4a", 0, 0, 0], ["O", "8c", 0.25, 0.25, 0.25], ["O", "24e", 0.2208, 0, 0]], "relaxed_in": "r²SCAN", "starting_structure": "a calculated one, made by putting other elements into a structure from the Materials Project or the Crystallography Open Database and relaxing it with the learned potential PET-OMat"}, "ground_state": {"method": "r²SCAN", "program": "our DFT code", "energy_above_hull_meV_per_atom": 14, "magnetic_order": "none"}, "notes_on_the_results": {"notes": ["Aligned by the mean electrostatic potential, HSE06's valence-band top lies 0.73 eV below r²SCAN's, and its conduction-band bottom 0.29 eV above r²SCAN's, whose gap is 3.89 eV with the supercell's settings. These values leave out spin–orbit coupling, which hardly changes the ground state's gap. Unless it is said below, a deep level stays put while those edges move, so its depth changes by that edge's shift.", "The level (+2/0) takes more than one electron at once (negative U), and there the charge +1 lies 0.23 eV higher.", "At a charge of +2, it has 6 O at 2.15 Å, where Ca had 6 O at 2.39 Å. At a charge of 0, it has 6 O at 2.44 to 2.49 Å, where Ca had 6 O at 2.39 Å.", "These energies put the crystal 14 meV per atom above its competing phases of other formulas, which is within the functional's error, so it is taken as level with them, which narrows the chemical potentials' range or fixes them.", "At a charge of 0 the defect can capture a hole from the valence-band top, which frees 3.03 eV. The atoms then move, by 1.7 amu^½ Å in mass-weighted distance, and give 1.13 eV to phonons, so the emission peaks at 1.90 eV. Of that relaxation, 0.43 eV is the correction for the cell's size, mostly for the ions' polarisation beyond it. The motion and its forces are only those within the cell. By the forces that set off that motion, the phonons' mean energy is 53 meV, and so the Huang–Rhys factor is 21. That makes the band 0.58 eV wide at half its height in the cold, and 0.66 eV at 300 K. The two states' parabolas cross 0.80 eV up, which is the classical barrier to capture without light. Any error in HSE06's gap passes into these energies. This capture is at the level (+1/0), 3.03 eV above the valence-band top and 1.88 eV below the conduction-band bottom. That isn't among the levels above, since the state at a charge of +1 misses being stable by 0.23 eV where it comes nearest. In that state, with one unpaired electron and 36% of the atoms' spin on one Sn, it has 6 O at 2.31 to 2.34 Å, where Ca had 6 O at 2.39 Å. Stiff modes rule the phonons' mean energy, so the Huang–Rhys factor is a lower bound. The hole is taken from its band's edge, though by this method it first traps itself in this crystal, by 0.58 eV, which would lower the zero-phonon line by as much. In our tests in GaN, this method's emission peaks were 0.15 to 0.9 eV too low.", "No run was made at a negative charge, since the search stops where PBEsol shows no level of the defect's own for more electrons, so such a state isn't ruled out.", "O₂ is taken as no richer than at 1000 K and 1 bar, and all else is at 0 K. With the Fermi level less than 2.37 eV above the valence-band top its energy is below zero, so it would form until it had pushed the Fermi level back.", "Only the nearest neighbours are listed, so longer bonds may be left out. HSE06 often makes so wide a gap too narrow, by a few tenths of an eV or, in the widest, by over 2 eV, so levels may lie further from one edge or both than is given, and one just inside the true gap may be missed. The edges' error also passes into the formation energies of charged states, and of those with a shallow or localised carrier."]}, "run_times": {"this_property": ["Our DFT code, r²SCAN single point (15 atoms, 4×4×4 k-mesh): 5 s on 4 vCPUs (Intel Xeon).", "Our DFT code, HSE06 single point with band energies (15 atoms, 3×3×3 k-mesh, bands at 1 k-point): 18 s on 16 vCPUs (AMD EPYC).", "Our DFT code, r²SCAN single point with band energies (15 atoms, 5×5×5 k-mesh, bands at 4 k-points): 10 s on 4 vCPUs (AMD EPYC).", "Our DFT code, r²SCAN DFPT Γ-point phonons, permittivity and Born charges with their ground state (15 atoms, 4×4×4 k-mesh, further k-points of its own for the field's response): 35 s on 16 vCPUs (Intel Xeon).", "pydefect, finite-size charge corrections, 10 runs: 2 to 3 s each on 4 vCPUs (AMD EPYC), summing to 29 s.", "Its runs, timed or not, include those on the perfect crystal, and any on an element, but not those behind its hull of competing phases."]}}